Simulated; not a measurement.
{"formula": "Zr2CrNiIr2Al2", "space_group": "P-4m2", "property": "optical response and colour of a metal", "method": {"name": "r²SCAN", "program": "dft", "known_error": "In our tests on 21 metals, its reflectance near 633 nm missed the measured one by 4 percentage points in the median, but by 19 to 28 in copper, TiN and AuAl₂, and in an earlier test by 38 in VN."}, "notes": ["The spectrum is that of independent particles, without local fields or spin–orbit coupling. The free electrons' damping isn't calculated, but taken as 0.1 eV. The transitions between bands are smeared by 0.1 eV, and their lifetimes, which would smooth peaks and dips, are left out.", "A reflectance is a flat surface's at normal incidence, and the colour is that of its mirror reflection in daylight. They and ε are means over polarisations. The film is free-standing and has that mean ε, and the sunlight is AM1.5G. The sphere is far smaller than the wavelength, and a value for a range is a mean over photon energy. The dip is the lowest clear local minimum from 390 to 750 nm, and its place is only rough.", "The lowest plasmon is taken as the first energy at which ε₁ rises through zero with an ε₂ under 2, or under 5 if that zero is sharp. The strongest peak of energy loss can lie far higher. Over 8 eV ε₁ often grazes zero, so the plasmon can be many eV wide, and another zero could have counted. Its energy hasn't been tested against measurement.", "The remaining notes are on the crystal's structure and ground state.", "r²SCAN puts the magnetic metals Cr, Fe and Co too low in energy beside many of their compounds, so one that has been made can seem unstable, most of all where that element is among its competing phases.", "r²SCAN can give a metal moments that are too large, or that the real one lacks, and can choose the wrong order."], "caution": "Some of these results are doubtful; see the notes after them.", "values": {"unscreened_plasma_energy_of_free_electrons_eV": 2.87, "least_unscreened_plasma_energy_over_polarisations_eV": 0.7, "polarisation_of_plasmon_and_onset": "along c", "lowest_plasmon_eV": 18.07, "interband_onset_eV": null, "reflectance_percent": {"450 nm": 46, "550 nm": 47, "633 nm": 50, "650 nm": 50}, "permittivity_at_633_nm": {"ε1": 11, "ε2": 22}, "dip_in_reflectance": {"wavelength_nm": 500, "reflectance_percent": 45}, "interband_ε2": {"0.5 eV": 6.8, "0.75 eV": 12, "1 eV": 16, "1.25 eV": 18, "1.5 eV": 22, "2 eV": 21, "3 eV": 17, "5 eV": 13}, "colour_CIELAB": {"L*": 74, "a*": 2, "b*": 2, "C*": 3}, "sunlight_absorbed_by_an_opaque_piece_percent": 50, "daylight_through_a_10_nm_film_percent": 23, "width_of_hyperbolic_range_eV": 0.42, "absorption_of_a_small_sphere_in_water_um2_per_um3": {"400 to 700 nm": 9.8, "700 to 1350 nm": 3.9}, "mean_interband_ε2_from_800_to_2500_nm": 15}, "structure": {"cell": {"a": 4.316, "c": 6.685}, "sites": [["Zr", "2g", 0, 0.5, 0.2558], ["Cr", "1a", 0, 0, 0], ["Ni", "1c", 0.5, 0.5, 0.5], ["Ir", "1b", 0.5, 0.5, 0], ["Ir", "1d", 0, 0, 0.5], ["Al", "2g", 0, 0.5, 0.7415]], "relaxed_in": "r²SCAN", "starting_structure": "a calculated one from the Open Quantum Materials Database"}, "ground_state": {"method": "r²SCAN", "program": "dft", "energy_above_hull_meV_per_atom": 62, "magnetic_order": "ferrimagnetic"}, "notes_on_the_results": {"notes": ["The free electrons' plasma energy is 2.87 eV (0.7 across c and 4.9 along c). The plasmon is given for light polarised along c, where the crystal conducts best. That polarisation's ε₁ first rises through zero at 1.17 eV, but with an ε₂ of 15 that is too damped to count as a plasmon. The lowest zero that is sharp, or has little loss, is the plasmon at 18.07 eV.", "Up to 8 eV, the mean ε₂ of the transitions between bands has a local peak of 22 at 1.8 eV. For light polarised along c, the ε₂ of the transitions between bands is already over 1 at 0.3 eV, the lowest energy that is looked at, so no onset is given. A clear window, in which it stays under 1 just above the plasmon, is looked for only where the plasmon lies under 5 eV.", "At 633 nm, depending on the polarisation, it reflects 52% across c and 46% along c, a contrast of 6 points.", "The absorption of a small sphere of it in water has no strong, clear peak between 0.5 and 5 eV, but rises to 40 μm² per μm³ by 5 eV. The sphere's plasmon needs ε₁ near −3.5 and a small ε₂.", "From 0.3 eV, the lowest energy that is looked at, to 0.72 eV the crystal is hyperbolic: ε₁ is negative for one polarisation and positive for another, and in both larger in size than ε₂. The loss matters least at 0.39 eV, where ε is 29 + 3.8i across c and −121 + 47i along c. Its upper end is set by the negative ε₁, and just beyond it ε is −18 + 19i along c.", "These are the figures of the magnetic order that is given, and can change much with that order. The plasma energy and colour can be far off if the moments are false. Its free electrons move almost only along one direction. Such a metal often opens a gap by a Peierls distortion, which needs a larger cell or less symmetry than the relaxation allows."]}, "run_times": {"this_property": ["r²SCAN single point with independent-particle optics (8 atoms, 640 k-points, 320-point k-mesh for the optics, 120 bands, k·p interpolation between the k-points, spin-polarised): 3.9 min on 4 vCPUs (Intel Xeon)."]}}